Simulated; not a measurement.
{"formula": "Cr3RuRh2", "space_group": "P4/mmm", "property": "magnetocrystalline anisotropy and orbital moments", "method": {"name": "r²SCAN with spin–orbit coupling, in the projected form, by second variation, summed by tetrahedra", "program": "dft", "known_error": "On 20 ferromagnetic metals in our tests, given their measured structures and orders, it had the measured easy direction for 16 and the anisotropy constant within a factor of two for 10, but another order can reverse its sign. r²SCAN has no unique form for spins that can tilt. On 60 random magnets with small cells, in the DFT code but with smearing, older PAW data and coarser k-meshes, the spin–orbit part in its multicollinear form, which we trust less, differed from the projected form's by a median of 21%, and had the other sign for 6. In the projected form, second variation came within 10% of self-consistent runs for 56 of the 58 of those that had both."}, "notes": ["The anisotropy is for 0 K, and includes the dipolar energy. We haven't tested the orbital moments against measurements.", "The remaining notes are on the crystal's structure and ground state.", "r²SCAN puts the magnetic metals Cr, Fe and Co too low in energy beside many of their compounds, so one that has been made can seem unstable, most of all where that element is among its competing phases.", "r²SCAN can give a metal moments that are too large, or that the real one lacks, and can choose the wrong order.", "r²SCAN's large moments on Cr made several metals' volumes over 5% too large in our tests."], "structure": {"cell": {"a": 2.714, "c": 11.007}, "sites": [["Cr", "1a", 0, 0, 0], ["Cr", "2g", 0, 0, 0.3341], ["Ru", "1d", 0.5, 0.5, 0.5], ["Rh", "2h", 0.5, 0.5, 0.1677]], "relaxed_in": "r²SCAN", "starting_structure": "a calculated one from the Alexandria database"}, "values": {"anisotropy_constant_MJ_per_m3": -0.13, "anisotropy_energy_meV_per_magnetic_atom": -0.021, "easy_plane_at_right_angles_to": "c", "direction_is_clear_of_the_k_point_error": false, "orbital_moments_μB": {"spins along c": {"Cr1": -0.003, "Cr2": -0.007}, "spins along a": {"Cr1": 0.006, "Cr2": -0.002}}}, "ground_state": {"method": "r²SCAN", "program": "dft", "energy_above_hull_meV_per_atom": 66, "magnetic_order": "antiferromagnetic"}, "notes_on_the_results": {"notes": ["In the calculated order, spins are opposed in all of the Cr1–Cr1 pairs at 2.71 Å and in all of the Cr2–Cr2 pairs at 2.71 Å. An element's sites are numbered as they come in the structure. The real crystal's pattern can be another.", "Spin–orbit coupling is added to the collinear state by second variation. In r²SCAN the spin moments within atomic spheres are Cr1 ±2.90, Cr2 ±2.74 μB.", "The spins come out lying in the plane at right angles to c. Along c they cost 0.0212 meV per magnetic atom more, so K = −0.126 MJ/m³, to within about 0.065 from the k-points and how they are summed. K is too near its error, so which direction is easier isn't settled.", "In meV per magnetic atom, the energy along a less that along c is made of −0.096 from spin–orbit coupling in second variation with smearing, +0.019 from removing the smearing and +0.056 from the dipolar fields between the atoms (without a sample's shape). Half the change in each element's spin–orbit energy is Cr +0.099, Ru −0.019, Rh −0.170. That splits what two elements cause together equally between them, and would add up to the first part if second order were exact.", "Orbital moments are means over a site's atoms, projected on orthogonalised (Löwdin) atomic orbitals, in second variation, and positive where parallel to the atom's spin.", "The dipolar part is summed over the spin density of the run without spin–orbit coupling. It leaves out each atom's field on itself, taking an atom to be all the points that lie nearest to it. With touching spheres as the atoms, it would be +0.057 meV per magnetic atom, in place of +0.056.", "In its projected form, r²SCAN sees the spin density only along the direction that is being tested, so a tilt of the spins away from that direction has no exchange field.", "The finest k-mesh has 2,304 points. The directions' energies are summed on it by tetrahedra, which have no smearing but converge more slowly with the k-mesh. The density, the spin and orbital moments and the elements' shares have a Gaussian smearing of 0.1 eV. The PAW data and the cutoff, of 528 eV, are the defaults of the DFT code."]}, "run_times": {"this_property": ["r²SCAN single point (12 atoms, 288 k-points, spin-polarised): 58 s on 4 vCPUs (Intel Xeon).", "NumPy and SciPy, dipolar sum over the spin density: 10 s on 4 vCPUs (Intel Xeon).", "r²SCAN single point with force-theorem magnetic anisotropy, continued from the converged state (12 atoms, 288 k-points, 2,304-point k-mesh for the non-self-consistent bands, spin-polarised): 11 min on 4 vCPUs (Intel Xeon).", "Together these used 49 vCPU-minutes."]}}